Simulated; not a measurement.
{"formula": "Hf2Ir3In2", "space_group": "R-3m", "property": "Mössbauer parameters", "of": {"nucleus": "193Ir"}, "method": {"name": "r²SCAN", "program": "dft", "known_error": "These runs use's own PAW data, which differ from the ground state's."}, "notes": ["Spin–orbit coupling is left out, which can move the gradients at and beside Hf, Ir and In. In our tests it moved some heavy elements' by next to nothing, and Bi's in Bi₂Se₃ by over half."], "structure": {"cell": {"a": 4.57, "c": 21.852}, "sites": [["Hf", "6c", 0, 0, 0.3812], ["Ir", "3a", 0, 0, 0], ["Ir", "6c", 0, 0, 0.2571], ["In", "6c", 0, 0, 0.13]], "relaxed_in": "r²SCAN", "starting_structure": "a guess, made by putting other elements into another crystal's structure, and relaxing or resizing it with learned potentials"}, "values": {"sites": {"Ir1": {"isomer_shift_mm_per_s": -0.09, "quadrupole_splitting_mm_per_s": 0.64, "Vzz_1e21_V_per_m2": 4.16, "asymmetry": 0, "Vzz_axis": "along c (towards a neighbouring In)"}, "Ir2": {"isomer_shift_mm_per_s": 0.62, "quadrupole_splitting_mm_per_s": 1.47, "Vzz_1e21_V_per_m2": 9.5, "asymmetry": 0, "Vzz_axis": "along c (along its bonds to Hf and In)"}}, "mean_isomer_shift_mm_per_s": 0.38}, "ground_state": {"method": "r²SCAN", "program": "dft", "energy_above_hull_meV_per_atom": 0, "magnetic_order": "none"}, "notes_on_the_results": {"notes": ["The parameters are for atoms at rest. Velocities are for the γ ray of 73 keV. The splitting has the sign of eQVzz, for the ground level's tabulated quadrupole moment Q of +751 mb (Stone, IAEA, INDC(NDS)-0833, 2021). A site's number counts its element's sites in the structure's order.", "By Löwdin's projections in the DFT code, Ir1's d orbitals hold 8.02 electrons, and dxy + dx²−y² − (dxz + dyz)/2 − dz² is −0.04, with z along the axis of Vzz; Ir2's d orbitals hold 8.10 electrons, and dxy + dx²−y² − (dxz + dyz)/2 − dz² is +0.07, with z along the axis of Vzz. These counts move charge from anions to cations, so they compare only between sites with like neighbours, and to about 0.03 electron. A positive imbalance makes Vzz more positive, but uneven p orbitals, which aren't counted, often outweigh it.", "The isomer shift is against Ir metal, from the density at the nucleus by a straight line that is fitted to the measured shifts of 7 sites. So few sites make the known error itself unsure, and five of them are complex ions, which we calculated in salts of our own choice."]}, "run_times": {"this_property": ["r²SCAN single point with electric field gradients (7 atoms, 2,916 k-points): 52 s on 4 vCPUs (Intel Xeon).", "r²SCAN single point with electric field gradients on a coarser k-mesh as a check (7 atoms, 1,372 k-points): 23 s on 4 vCPUs (Intel Xeon).", "r²SCAN single point (7 atoms, 864 k-points): 24 s on 4 vCPUs (AMD EPYC).", "Together these used 6.6 vCPU-minutes."]}}